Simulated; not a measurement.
{"formula": "Y5Co2Pt", "space_group": "I4/mcm", "property": "magnetic ground state among collinear orders", "method": {"name": "r²SCAN", "program": "dft", "known_error": "On metals of V to Ni other than oxides and halides in our tests, it told rightly whether a magnet has a net moment or is an antiferromagnet in 82 of 96, made strong magnets' net moments 14% too large on average, and gave moments to 13 of 22 that have no magnetic order. Its competing phases and elements may have used any of our builds. Put on one zero, their energies agreed within 0.13 meV per atom in nine of ten, but about one magnetic run in fifty ended in another state."}, "notes": ["The moments are spins alone, and a site's is that within a sphere whose radius is about 0.4 of its atom's shortest bond.", "A label such as Y2 counts that element's sites, in the structure's order.", "The values with spin–orbit coupling rest on a further run, with no atom moved and the spins started along c. All the others leave it out.", "r²SCAN puts the magnetic metals Cr, Fe and Co too low in energy beside many of their compounds, so one that has been made can seem unstable, most of all where that element is among its competing phases.", "Plain r²SCAN's moments in the antiferromagnetic metals that we tested were about right where the measured ones are large, but 1 to 2 μB too high where those are about 2 μB or less. Plain r²SCAN also gives moments, small or large, to many metals that have no magnetic order."], "caution": "Some of these results are doubtful; see the notes after them.", "values": {"magnetic_order": "antiferromagnetic", "kind_of_order_is_decided_in_this_method": true, "net_moment_μB_per_formula_unit": 0.0, "site_moments_μB": {"Y2": [0.12, -0.12, 0.02, -0.02], "Co": [1.19, -1.19, 1.16, -1.16]}, "with_spin_orbit": {"sizes_of_spin_moments_μB": {"Co": 1.18}}, "without_it_on_the_same_k_points": {"sizes_of_spin_moments_μB": {"Co": 1.18}}, "list_of_orders": [{"order": "the ground state's order (spins opposed in half of the Co–Co pairs at 4.11 Å and all at 7.42 Å)", "energy_meV_per_magnetic_atom": -17.1}, {"order": "spins opposed in half of the Co–Co pairs at 4.11 Å and none at 7.42 Å", "energy_meV_per_magnetic_atom": -14.1}, {"order": "spins opposed in none of the Co–Co pairs at 4.11 Å and all at 7.42 Å", "energy_meV_per_magnetic_atom": -4.4}, {"order": "parallel spins on Co", "energy_meV_per_magnetic_atom": 0}]}, "structure": {"cell": {"a": 7.138, "c": 14.584}, "sites": [["Y", "4c", 0, 0, 0], ["Y", "16l", 0.1773, 0.6773, 0.1424], ["Co", "8h", 0.3919, 0.8919, 0], ["Pt", "4a", 0, 0, 0.25]], "relaxed_in": "r²SCAN", "starting_structure": "a calculated one from the Alexandria database"}, "ground_state": {"method": "r²SCAN", "program": "dft", "energy_above_hull_meV_per_atom": 40}, "notes_on_the_results": {"notes": ["By their coarse meshes of k-points, the list's energies can be several meV off.", "Spins are parallel out to 2.18 Å, and opposed in half of the Co–Co pairs at 4.10 Å and in all at 5.80 Å. The spins form alternating (110) layers, 1.1 to 2.9 Å apart.", "This is the lowest state found from ten collinear starts. The list's distances and energies, per Co, are from rougher runs with fewer k-points, on the structure relaxed from parallel spins. With the two compared states relaxed and with the full k-points, this state lies 17.9 meV per Co below the state whose large Co spins are parallel. The list leaves out further states, from +7.7 up.", "In its magnetic order, a distortion strains the crystal by up to 1.0%, which is averaged out in the structure that is given."]}}